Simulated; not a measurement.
{"material": "amorphous SiO₂/largely crystalline HfO₂ with an oxide layer of 75% Rb and 25% Mg", "family": "dipole layers between amorphous silica and largely crystalline hafnia", "design": {"dopant": "Rb", "codopant": "Mg", "share": 25}, "added_cations_1e14_per_cm2": {"Mg": 1.81, "Rb": 5.44}, "method": "Learned potentials made this structure. NEP89 quenched the two films, and PET-MAD relaxed them, and then, with every mass set to 25 u, melted the middle of the stack at 5000 K, held it at 3200 K for 4.5 ps, cooled it to 1400 K in 9 ps and then to 100 K, and relaxed it. r²SCAN at 500 eV (PAW, Γ point, dipole correction) then relaxed it for up to 12 steps, towards 0.12 eV/Å. Atoms tagged 0 stayed where the potentials put them, and those tagged 2 moved as one body. The undoped stacks' and crystalline oxides' values were calculated beforehand in the DFT code, with the same PAW files. A threshold shift is the vacuum step of a blank, which is the same stack with a layer of HfO₂, less this stack's.", "check_against_measurements": "This method missed its check: for six elements, differences between mean shifts were 0.32 V off, where 0.25 was allowed and predicting no change gives 0.44. That supports a large change's direction, and not its size. The other quantities are unchecked. No measured shift was compared for Rb.", "limits": "There is no silicon channel, gate metal or fixed charge, and the layer was put at the interface by hand. The potentials have no explicit long-range electrostatics. PET-MAD's energies favour large dipoles more than r²SCAN's do, so it probably exaggerates differences between layers. The slab's free faces can set its gap. The melt's height is fixed by an assumed volume for each oxide, which the added thickness mostly repeats.", "note": "This is one small glass. Its step scatters from glass to glass by 0.6 to 1.2 V, depending on the layer, so only the mean of many is a prediction. A state's shares are as the DFT code divides it among the atoms, and another division would give other shares.", "zero_of_the_shifts": "The blank only adds HfO₂ to HfO₂, which should shift nothing, yet its vacuum step lies 0.26 ± 0.05 V from that of the stack with no layer, for an unknown cause. So the zero of these shifts is unsure by about that much, and those from the blank were mostly more negative than the measured ones.", "threshold_shift_of_all_cells_V": {"mean": -1.719, "standard_error": 0.12, "cells": 122, "mean_from_the_stack_with_no_layer": -1.463}, "r2SCAN": {"vacuum_step_hafnia_less_silica_eV": 1.362, "slab_gap_eV": 3.208, "highest_filled_state_shares": {"Si": 0.0, "O": 0.95, "Hf": 0.05, "Rb": 0.0, "Mg": 0.0}, "lowest_empty_state_shares": {"Si": 0.27, "O": 0.68, "Hf": 0.0, "Rb": 0.05, "Mg": 0.0}, "threshold_shift_V": -2.767, "largest_force_left_eV_per_angstrom": 0.069, "dopants": {"Mg": {"effective_coordination_number": 4.83, "oxygen_bond_angstrom": 2.009, "share_of_its_oxygens_on_Si": 0.1, "share_of_its_oxygens_on_Hf": 0.9}, "Rb": {"effective_coordination_number": 6.02, "oxygen_bond_angstrom": 2.957, "share_of_its_oxygens_on_Si": 0.62, "share_of_its_oxygens_on_Hf": 0.41}}, "Si_O_Si_bridges": 47, "oxygens_on_one_Si": 3, "O_O_bonds": 0}, "structure_from_the_learned_potentials": {"cell_angstrom": [10.5, 10.5, 29.0], "elements": "Si O Si O O Si Si O Si O O O O Si O Si O O O O Si O Si O O Si Si Si O O O O Si O O Si O O O Si O O O Si O Si O O O O O O O Si Si O O O O O O O Si Si Si O Si O O Si O O O Hf O O O Hf Hf O Hf O O O O O O O O O O Hf O O O Hf O O O Hf O O O O O Hf O O O Hf O Hf O Hf Hf O Hf O O O O O Hf Hf O Hf Hf O O O Hf O Hf Hf O O Hf O O O Hf O Hf Hf Rb O Rb Rb Mg O O Rb O O Mg Rb Rb", "tags": "0000110001101111111110100001111010101101010011010100110011100000000011001221112122121221222111111121221122212212212212111222111122122112212221111111111111111", "positions_angstrom": [[4.75, 7.036, 8.69], [2.42, 5.132, 5.944], [0.911, 1.338, 6.209], [9.968, 1.146, 5.44], [8.138, 0.543, 12.011], [7.188, 5.466, 9.429], [4.015, 5.354, 6.321], [6.361, 6.863, 8.9], [9.177, 10.267, 5.873], [10.154, 8.196, 9.839], [7.02, 1.259, 9.802], [8.077, 5.046, 8.042], [1.839, 3.779, 12.488], [4.06, 0.68, 10.926], [6.278, 4.516, 10.266], [10.474, 8.21, 11.457], [2.892, 4.622, 10.279], [1.459, 7.668, 11.742], [4.499, 0.75, 9.367], [2.224, 8.502, 9.538], [1.539, 4.687, 9.405], [4.184, 5.686, 7.93], [3.046, 8.189, 11.158], [8.884, 2.545, 8.154], [4.571, 6.675, 5.533], [6.017, 2.934, 6.296], [1.333, 4.062, 6.537], [6.882, 1.398, 11.417], [3.739, 7.768, 12.604], [9.393, 7.254, 12.293], [3.246, 9.886, 11.31], [9.097, 10.41, 7.513], [0.337, 3.539, 11.839], [2.568, 8.235, 5.552], [3.3, 2.078, 11.279], [8.727, 3.839, 7.181], [10.33, 9.746, 12.022], [7.035, 2.841, 12.061], [7.56, 3.459, 6.092], [8.732, 5.785, 11.907], [10.188, 4.301, 6.544], [7.283, 5.484, 12.576], [1.618, 2.688, 5.703], [0.97, 7.788, 8.905], [1.031, 6.152, 9.004], [9.698, 0.641, 11.529], [4.386, 8.223, 7.629], [10.344, 2.008, 12.161], [6.209, 0.022, 7.548], [9.795, 0.75, 9.93], [0.701, 8.116, 7.37], [10.209, 9.089, 5.352], [0.422, 3.834, 10.25], [3.229, 3.687, 11.542], [6.171, 10.5, 5.918], [0.667, 1.459, 7.808], [8.495, 5.937, 10.32], [5.464, 0.708, 11.815], [4.236, 7.386, 10.186], [5.818, 1.536, 5.457], [7.659, 10.104, 5.342], [1.819, 3.884, 8.059], [4.148, 8.184, 6.007], [5.887, 1.155, 8.658], [1.2, 8.951, 6.066], [4.926, 4.071, 5.904], [9.696, 1.158, 8.398], [5.078, 9.391, 5.417], [9.789, 4.633, 12.439], [6.204, 4.194, 12.532], [1.77, 10.483, 6.078], [5.759, 2.565, 7.867], [6.79, 7.852, 20.046], [4.363, 2.601, 23.233], [0.362, 9.605, 21.645], [9.632, 0.924, 19.894], [1.545, 4.369, 19.904], [2.78, 7.758, 18.061], [7.028, 7.851, 22.13], [5.467, 9.555, 14.832], [4.365, 6.1, 23.232], [3.219, 0.852, 23.655], [6.992, 0.822, 20.039], [5.662, 7.85, 23.603], [9.135, 6.147, 18.298], [0.364, 6.103, 21.645], [5.613, 9.604, 21.646], [3.892, 4.56, 16.312], [0.41, 4.351, 23.6], [8.139, 2.601, 21.842], [8.141, 6.102, 21.84], [2.788, 4.454, 17.966], [9.534, 9.739, 18.039], [2.025, 9.704, 18.199], [4.524, 0.677, 19.464], [5.87, 5.04, 15.799], [1.61, 2.691, 17.856], [1.609, 0.962, 19.987], [8.469, 4.352, 23.653], [0.192, 5.935, 19.449], [5.61, 2.603, 21.646], [3.221, 7.852, 23.654], [6.046, 3.85, 14.13], [1.19, 7.818, 19.822], [0.359, 2.6, 21.642], [9.614, 2.6, 23.229], [3.218, 4.352, 23.658], [6.615, 4.406, 19.938], [5.66, 4.35, 23.602], [9.617, 9.601, 23.233], [6.716, 10.082, 17.623], [9.614, 6.1, 23.23], [0.412, 0.853, 23.602], [8.054, 4.366, 18.146], [1.778, 4.352, 22.129], [2.891, 9.602, 21.843], [2.954, 1.153, 18.386], [5.613, 6.101, 21.645], [5.773, 6.693, 14.912], [9.324, 2.494, 17.851], [9.497, 4.219, 19.761], [8.471, 0.854, 23.657], [4.365, 9.602, 23.232], [7.028, 0.852, 22.131], [7.837, 4.5, 16.171], [0.394, 9.786, 19.462], [5.652, 6.345, 19.474], [4.659, 8.37, 18.528], [2.888, 2.602, 21.844], [2.892, 6.101, 21.843], [5.663, 2.41, 19.564], [5.661, 0.853, 23.604], [1.777, 0.851, 22.128], [4.999, 9.608, 16.681], [3.712, 6.036, 18.968], [8.14, 9.602, 21.849], [1.779, 7.852, 22.128], [3.417, 8.095, 16.199], [8.47, 7.849, 23.656], [0.412, 7.853, 23.601], [7.027, 4.352, 22.128], [6.35, 5.713, 17.756], [8.228, 0.814, 18.407], [0.183, 2.642, 19.444], [6.453, 8.328, 12.136], [3.963, 3.061, 18.816], [1.809, 6.169, 14.307], [8.313, 7.543, 7.112], [5.816, 9.611, 19.639], [1.452, 6.074, 17.727], [4.561, 4.216, 12.232], [8.19, 7.82, 16.467], [3.88, 0.702, 16.696], [6.847, 2.51, 18.0], [4.421, 7.964, 14.39], [8.276, 2.238, 14.912], [3.949, 1.918, 14.401]]}, "structure_after_r2SCAN": {"cell_angstrom": [10.5, 10.5, 29.0], "elements": "Si O Si O O Si Si O Si O O O O Si O Si O O O O Si O Si O O Si Si Si O O O O Si O O Si O O O Si O O O Si O Si O O O O O O O Si Si O O O O O O O Si Si Si O Si O O Si O O O Hf O O O Hf Hf O Hf O O O O O O O O O O Hf O O O Hf O O O Hf O O O O O Hf O O O Hf O Hf O Hf Hf O Hf O O O O O Hf Hf O Hf Hf O O O Hf O Hf Hf O O Hf O O O Hf O Hf Hf Rb O Rb Rb Mg O O Rb O O Mg Rb Rb", "tags": "0000110001101111111110100001111010101101010011010100110011100000000011001221112122121221222111111121221122212212212212111222111122122112212221111111111111111", "positions_angstrom": [[4.75, 7.036, 8.69], [2.42, 5.132, 5.944], [0.911, 1.338, 6.209], [9.968, 1.146, 5.44], [8.128, 0.61, 12.011], [7.143, 5.42, 9.392], [4.015, 5.354, 6.321], [6.361, 6.863, 8.9], [9.177, 10.267, 5.873], [10.136, 8.168, 9.822], [7.008, 1.272, 9.811], [8.077, 5.046, 8.042], [1.844, 3.816, 12.477], [4.037, 0.722, 10.902], [6.187, 4.414, 10.06], [10.45, 8.181, 11.447], [2.904, 4.676, 10.28], [1.449, 7.677, 11.7], [4.487, 0.759, 9.344], [2.205, 8.548, 9.509], [1.556, 4.697, 9.404], [4.184, 5.686, 7.93], [3.025, 8.26, 11.14], [8.884, 2.545, 8.154], [4.571, 6.675, 5.533], [6.017, 2.934, 6.296], [1.333, 4.062, 6.537], [6.842, 1.427, 11.429], [3.726, 7.918, 12.584], [9.384, 7.198, 12.261], [3.144, 9.972, 11.25], [9.097, 10.41, 7.513], [0.353, 3.531, 11.827], [2.568, 8.235, 5.552], [3.33, 2.152, 11.241], [8.727, 3.839, 7.181], [10.268, 9.716, 12.008], [6.93, 2.87, 12.091], [7.56, 3.459, 6.092], [8.692, 5.734, 11.9], [10.188, 4.301, 6.544], [7.243, 5.443, 12.566], [1.618, 2.688, 5.703], [0.97, 7.788, 8.905], [1.049, 6.156, 8.982], [9.684, 0.64, 11.527], [4.386, 8.223, 7.629], [10.402, 1.984, 12.139], [6.209, 0.022, 7.548], [9.785, 0.738, 9.925], [0.701, 8.116, 7.37], [10.209, 9.089, 5.352], [0.44, 3.841, 10.24], [3.25, 3.747, 11.543], [6.171, 10.5, 5.918], [0.667, 1.459, 7.808], [8.43, 5.884, 10.322], [5.437, 0.698, 11.789], [4.2, 7.416, 10.164], [5.818, 1.536, 5.457], [7.659, 10.104, 5.342], [1.819, 3.884, 8.059], [4.148, 8.184, 6.007], [5.887, 1.155, 8.658], [1.2, 8.951, 6.066], [4.926, 4.071, 5.904], [9.696, 1.158, 8.398], [5.078, 9.391, 5.417], [9.744, 4.57, 12.415], [6.16, 4.186, 12.715], [1.77, 10.483, 6.078], [5.759, 2.565, 7.867], [6.845, 8.255, 19.909], [4.406, 3.009, 23.109], [0.406, 10.013, 21.521], [9.672, 1.316, 19.771], [1.585, 4.764, 19.777], [2.806, 8.126, 17.995], [7.072, 8.259, 22.006], [5.523, 9.733, 14.766], [4.409, 6.508, 23.108], [3.263, 1.26, 23.531], [7.041, 1.229, 19.905], [5.705, 8.258, 23.478], [9.181, 6.553, 18.179], [0.408, 6.511, 21.52], [5.656, 10.012, 21.522], [3.887, 4.906, 16.224], [0.453, 4.759, 23.475], [8.182, 3.009, 21.717], [8.184, 6.51, 21.715], [2.82, 4.83, 17.907], [9.591, 10.144, 17.902], [2.074, 10.092, 18.087], [4.582, 1.068, 19.337], [5.887, 5.319, 15.773], [1.654, 3.075, 17.725], [1.652, 1.366, 19.853], [8.512, 4.76, 23.528], [0.227, 6.334, 19.342], [5.654, 3.011, 21.522], [3.264, 8.26, 23.53], [6.024, 3.862, 14.274], [1.239, 8.213, 19.696], [0.403, 3.008, 21.518], [9.658, 3.008, 23.105], [3.262, 4.76, 23.533], [6.673, 4.812, 19.804], [5.704, 4.758, 23.478], [9.661, 10.009, 23.109], [6.765, 10.472, 17.498], [9.657, 6.508, 23.106], [0.456, 1.261, 23.478], [8.114, 4.768, 18.045], [1.821, 4.76, 22.005], [2.934, 10.01, 21.718], [3.011, 1.537, 18.276], [5.657, 6.509, 21.521], [5.759, 6.836, 14.676], [9.37, 2.892, 17.73], [9.543, 4.613, 19.636], [8.515, 1.262, 23.533], [4.408, 10.01, 23.107], [7.071, 1.26, 22.007], [7.909, 4.905, 16.058], [0.443, 10.185, 19.339], [5.694, 6.749, 19.373], [4.708, 8.743, 18.42], [2.932, 3.01, 21.72], [2.935, 6.509, 21.718], [5.718, 2.815, 19.445], [5.704, 1.261, 23.48], [1.821, 1.259, 22.003], [5.044, 9.935, 16.606], [3.755, 6.421, 18.885], [8.183, 10.01, 21.724], [1.823, 8.26, 22.004], [3.423, 8.402, 16.122], [8.514, 8.257, 23.532], [0.455, 8.261, 23.476], [7.07, 4.76, 22.004], [6.368, 6.104, 17.632], [8.278, 1.208, 18.29], [0.23, 3.032, 19.328], [6.48, 8.333, 12.236], [4.008, 3.44, 18.712], [1.838, 6.286, 14.498], [8.371, 7.621, 7.331], [5.871, 10.013, 19.527], [1.496, 6.461, 17.617], [4.563, 4.284, 12.276], [8.221, 8.2, 16.361], [3.924, 1.025, 16.587], [6.88, 2.917, 17.858], [4.403, 8.182, 14.369], [8.474, 2.606, 14.943], [3.8, 2.135, 14.34]]}, "run_times": ["melt and quench of 2 cells with the learned potential PET-MAD, 64 runs (157 atoms): 2,213 to 6,063 s each on 4 vCPUs (AMD EPYC, Intel Xeon).", "r²SCAN relaxation, 122 runs (157 atoms): 121 to 1,077 s each on 16 vCPUs (AMD EPYC, Intel Xeon).", "HSE06 single point, 4 runs (157 atoms): 434 to 821 s each on 16 vCPUs (AMD EPYC, Intel Xeon)."]}